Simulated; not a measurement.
{"material": "AgMg(110) on Ti-ended TiB₂(0001) (aluminium diboride structure)", "family": "metal films on borides", "design": {"metal": "AgMg(110)", "substrate": "TiB2(0001):Ti"}, "interface": "AgMg(110) on Ti-ended TiB₂(0001) (aluminium diboride structure)", "metal_structure": "caesium chloride", "model": "A clean film on a clean face, at 0 K. It is strained to a common cell with at least six of its atoms to a layer, and never to a smaller one or a multiple of that, even where the two lattices match, so it usually meets the face at many different sites. The work of adhesion is the work to part them, or twice the metal's surface energy if that is less. The contact angle follows from it by the Young–Dupré equation.", "method": "r²SCAN+rVV10 with PAW at 450 eV, in the DFT code. The learned potential PET-MAD searched for the face's reconstruction and the film's placing, and DFT relaxed the lowest that it found, with the ceramic's lower half held and the film's outer layers rigid. There is no dipole correction. Each material's crystal and surface energy, and an insulator's band edges, were calculated once beforehand, and aren't among this design's timed runs.", "check_against_measurements": {"summary": "The work of adhesion was compared with published wetting, mostly read at second hand (Samsonov 1973, Passerone 2006 and 2007, and others). Nearly all is of liquid drops, whose works were divided by 0.78, the median ratio of the liquids' measured tensions to the calculated surface energies. On 18 pairs, changes were 1.21 J/m² off, against 1.36 for predicting none. All 18 were calculated to wet fully, though 13 were measured at over 90°, perhaps on oxidised faces. Each value is then twice the metal's surface energy, whatever the substrate. With one disputed pair, Cu on TiB₂, the method is no better than predicting no change. The height is unchecked. Those pairs are all on TiB₂, ZrB₂ and HfB₂, so the other borides are unchecked, as are films of Sb, Bi and compounds.", "properties": {"work of adhesion": {"bar": "missed, with an error in a change of 1.21 J/m² where at most 0.45 was allowed, and 55% of signs right where 80% were needed", "least_change_taken_as_resolved": "1.3 J/m²"}}}, "warnings": ["The film is perfectly ordered, and none of its elements is let gather at a face. Its contact angle is only formal."], "caution": "Some of these results are doubtful; see the notes after them.", "work_of_adhesion_J_per_m2": 2.18, "work_to_part_J_per_m2": 3.11, "work_to_part_before_sides_relax_J_per_m2": 3.37, "work_to_part_by_PET_MAD_J_per_m2": 2.95, "given_back_as_sides_relax_J_per_m2": {"film": 0.25, "ceramic": 0.01}, "contact_angle_degrees": 0, "metal_surface_energy_J_per_m2": 1.09, "ceramic_surface_energy_mean_of_both_faces_J_per_m2": 4.68, "first_layer_above_highest_ceramic_atom_angstrom": 2.39, "first_layer_to_nearest_ceramic_atom": {"Ag–Ti": {"least_angstrom": 2.76, "mean_angstrom": 2.81, "film_atoms": 5, "film_atoms_near_the_least": 5, "near_means_within_angstrom": 0.35}, "Ag–B": {"least_angstrom": 3.86, "mean_angstrom": 3.9, "film_atoms": 5, "film_atoms_near_the_least": 5, "near_means_within_angstrom": 0.35}, "Mg–Ti": {"least_angstrom": 2.89, "mean_angstrom": 2.93, "film_atoms": 5, "film_atoms_near_the_least": 5, "near_means_within_angstrom": 0.35}, "Mg–B": {"least_angstrom": 4.03, "mean_angstrom": 4.06, "film_atoms": 5, "film_atoms_near_the_least": 5, "near_means_within_angstrom": 0.35}}, "in_the_top_angstrom_of_a_cell_of_the_bare_face": "1 Ti", "area_angstrom2": 79.1, "film_principal_strains": [0.0657, -0.0286], "angle_as_laid_between_film_shortest_in_plane_bond_and_face_shortest_repeat_degrees": 15.3, "k_mesh": [4, 3, 1], "crystals": ["AgMg is indexed in Pm-3m, with a = 3.288 Å, as DFT relaxed it. It started from the Crystallography Open Database's entry 1509456, which PET-MAD relaxed first."], "structure_relaxed_by_PET_MAD": {"cell_angstrom": [[6.045, 5.235, 0.0], [-9.068, 5.235, 0.0], [0.0, 0.0, 28.504]], "elements": ["Ti", "Ti", "Ti", "Ti", "Ti", "Ti", "Ti", "Ti", "Ti", "Ti", "B", "B", "B", "B", "B", "B", "B", "B", "B", "B", "B", "B", "B", "B", "B", "B", "B", "B", "B", "B", "Ti", "Ti", "Ti", "Ti", "Ti", "Ti", "Ti", "Ti", "Ti", "Ti", "B", "B", "B", "B", "B", "B", "B", "B", "B", "B", "B", "B", "B", "B", "B", "B", "B", "B", "B", "B", "Ti", "Ti", "Ti", "Ti", "Ti", "Ti", "Ti", "Ti", "Ti", "Ti", "B", "B", "B", "B", "B", "B", "B", "B", "B", "B", "B", "B", "B", "B", "B", "B", "B", "B", "B", "B", "Mg", "Mg", "Mg", "Mg", "Mg", "Ag", "Ag", "Ag", "Ag", "Ag", "Mg", "Mg", "Mg", "Mg", "Mg", "Ag", "Ag", "Ag", "Ag", "Ag", "Mg", "Mg", "Mg", "Mg", "Mg", "Ag", "Ag", "Ag", "Ag", "Ag", "Mg", "Mg", "Mg", "Mg", "Mg", "Ag", "Ag", "Ag", "Ag", "Ag"], "positions_angstrom": [[-6.03, 5.208, 13.434], [-4.53, 7.847, 13.435], [-4.506, 2.63, 13.407], [-3.008, 5.263, 13.402], [-1.513, 7.866, 13.414], [-1.542, 2.652, 13.464], [0.041, 5.256, 13.449], [-9.091, 5.227, 13.424], [1.509, 2.571, 13.42], [3.012, 5.216, 13.427], [-6.041, 3.493, 11.869], [-4.532, 6.109, 11.873], [1.518, 6.107, 11.877], [-3.014, 3.498, 11.873], [-1.5, 6.115, 11.871], [-1.517, 0.877, 11.885], [-0.001, 3.491, 11.892], [-3.026, 8.726, 11.875], [-7.56, 6.099, 11.879], [3.019, 3.482, 11.882], [-4.527, 4.367, 11.863], [-3.019, 6.985, 11.862], [-3.018, 1.748, 11.872], [-1.5, 4.371, 11.875], [0.008, 6.984, 11.869], [-0.011, 1.745, 11.879], [1.51, 4.355, 11.873], [-7.558, 4.363, 11.867], [-6.046, 6.97, 11.871], [4.526, 4.361, 11.872], [-6.045, 5.236, 10.263], [-4.536, 7.853, 10.264], [-4.53, 2.619, 10.263], [-3.018, 5.238, 10.263], [-1.509, 7.856, 10.263], [-1.509, 2.62, 10.269], [0.004, 5.235, 10.268], [-0.004, 0.002, 10.267], [1.509, 2.616, 10.269], [3.022, 5.234, 10.267], [-6.045, 3.49, 8.652], [-4.534, 6.108, 8.652], [1.511, 6.108, 8.652], [-3.022, 3.49, 8.652], [-1.511, 6.108, 8.652], [-1.511, 0.872, 8.652], [0.0, 3.49, 8.652], [-3.022, 8.725, 8.652], [-7.556, 6.108, 8.652], [3.022, 3.49, 8.652], [-4.534, 4.363, 8.652], [-3.022, 6.98, 8.652], [-3.022, 1.745, 8.652], [-1.511, 4.363, 8.652], [0.0, 6.98, 8.652], [0.0, 1.745, 8.652], [1.511, 4.363, 8.652], [-7.556, 4.363, 8.652], [-6.045, 6.98, 8.652], [4.534, 4.363, 8.652], [-6.045, 5.235, 6.996], [-4.534, 7.853, 6.996], [-4.534, 2.618, 6.996], [-3.022, 5.235, 6.996], [-1.511, 7.853, 6.996], [-1.511, 2.618, 6.996], [0.0, 5.235, 6.996], [0.0, 0.0, 6.996], [1.511, 2.618, 6.996], [3.022, 5.235, 6.996], [-6.045, 3.49, 5.5], [-4.534, 6.108, 5.5], [1.511, 6.108, 5.5], [-3.022, 3.49, 5.5], [-1.511, 6.108, 5.5], [-1.511, 0.872, 5.5], [0.0, 3.49, 5.5], [-3.022, 8.725, 5.5], [-7.556, 6.108, 5.5], [3.022, 3.49, 5.5], [-4.534, 4.363, 5.5], [-3.022, 6.98, 5.5], [-3.022, 1.745, 5.5], [-1.511, 4.363, 5.5], [0.0, 6.98, 5.5], [0.0, 1.745, 5.5], [1.511, 4.363, 5.5], [-7.556, 4.363, 5.5], [-6.045, 6.98, 5.5], [4.534, 4.363, 5.5], [-1.595, 14.396, 15.974], [-6.293, 11.926, 15.982], [-12.011, 12.478, 15.983], [-7.156, 14.871, 15.942], [-1.647, 10.061, 15.967], [-4.626, 9.573, 15.869], [-3.39, 12.292, 15.839], [-9.072, 12.885, 15.772], [-10.413, 10.152, 15.843], [-8.868, 17.348, 15.793], [-5.071, 7.879, 18.306], [-4.335, 10.989, 18.316], [-9.348, 11.924, 18.297], [-3.906, 14.059, 18.274], [-8.82, 15.218, 18.405], [-7.035, 10.049, 18.414], [-6.785, 13.189, 18.361], [-11.46, 14.044, 18.327], [-6.013, 16.144, 18.324], [-1.688, 12.12, 18.175], [-1.419, 13.611, 20.679], [-6.86, 11.517, 20.679], [-11.696, 12.564, 20.679], [-6.255, 14.658, 20.679], [-2.023, 10.47, 20.679], [-4.744, 9.423, 20.679], [-4.139, 12.564, 20.679], [-8.975, 13.611, 20.679], [-9.58, 10.47, 20.679], [-8.371, 16.752, 20.679], [-5.046, 7.852, 23.004], [-4.441, 10.993, 23.004], [-9.278, 12.04, 23.004], [-3.837, 14.134, 23.004], [-8.673, 15.181, 23.004], [-7.162, 9.946, 23.004], [-6.557, 13.087, 23.004], [-11.393, 14.134, 23.004], [-5.953, 16.228, 23.004], [-1.721, 12.04, 23.004]]}, "structure_relaxed_by_DFT": {"cell_angstrom": [[6.045, 5.235, 0.0], [-9.068, 5.235, 0.0], [0.0, 0.0, 28.504]], "elements": ["Ti", "Ti", "Ti", "Ti", "Ti", "Ti", "Ti", "Ti", "Ti", "Ti", "B", "B", "B", "B", "B", "B", "B", "B", "B", "B", "B", "B", "B", "B", "B", "B", "B", "B", "B", "B", "Ti", "Ti", "Ti", "Ti", "Ti", "Ti", "Ti", "Ti", "Ti", "Ti", "B", "B", "B", "B", "B", "B", "B", "B", "B", "B", "B", "B", "B", "B", "B", "B", "B", "B", "B", "B", "Ti", "Ti", "Ti", "Ti", "Ti", "Ti", "Ti", "Ti", "Ti", "Ti", "B", "B", "B", "B", "B", "B", "B", "B", "B", "B", "B", "B", "B", "B", "B", "B", "B", "B", "B", "B", "Mg", "Mg", "Mg", "Mg", "Mg", "Ag", "Ag", "Ag", "Ag", "Ag", "Mg", "Mg", "Mg", "Mg", "Mg", "Ag", "Ag", "Ag", "Ag", "Ag", "Mg", "Mg", "Mg", "Mg", "Mg", "Ag", "Ag", "Ag", "Ag", "Ag", "Mg", "Mg", "Mg", "Mg", "Mg", "Ag", "Ag", "Ag", "Ag", "Ag"], "positions_angstrom": [[-6.029, 5.21, 13.424], [-4.532, 7.841, 13.42], [-4.524, 2.624, 13.399], [-3.014, 5.254, 13.391], [-1.516, 7.868, 13.405], [-1.532, 2.651, 13.458], [0.023, 5.26, 13.445], [-9.096, 5.225, 13.42], [1.508, 2.578, 13.426], [3.012, 5.222, 13.419], [-6.045, 3.491, 11.878], [-4.535, 6.107, 11.883], [1.514, 6.106, 11.889], [-3.017, 3.494, 11.885], [-1.505, 6.112, 11.884], [-1.516, 0.875, 11.899], [-0.001, 3.491, 11.906], [-3.028, 8.727, 11.884], [-7.562, 6.102, 11.894], [3.017, 3.482, 11.896], [-4.531, 4.364, 11.872], [-3.023, 6.984, 11.872], [-3.019, 1.748, 11.885], [-1.505, 4.369, 11.888], [0.003, 6.982, 11.88], [-0.007, 1.746, 11.894], [1.509, 4.358, 11.89], [-7.561, 4.364, 11.879], [-6.048, 6.973, 11.885], [4.527, 4.361, 11.883], [-6.046, 5.235, 10.268], [-4.538, 7.853, 10.268], [-4.532, 2.617, 10.266], [-3.02, 5.237, 10.267], [-1.511, 7.855, 10.267], [-1.509, 2.619, 10.275], [0.002, 5.234, 10.273], [-0.004, 0.001, 10.272], [1.508, 2.616, 10.276], [3.022, 5.234, 10.273], [-6.045, 3.49, 8.652], [-4.534, 6.108, 8.652], [1.511, 6.108, 8.652], [-3.022, 3.49, 8.652], [-1.511, 6.108, 8.652], [-1.511, 0.872, 8.652], [0.0, 3.49, 8.652], [-3.022, 8.725, 8.652], [-7.556, 6.108, 8.652], [3.022, 3.49, 8.652], [-4.534, 4.363, 8.652], [-3.022, 6.98, 8.652], [-3.022, 1.745, 8.652], [-1.511, 4.363, 8.652], [0.0, 6.98, 8.652], [0.0, 1.745, 8.652], [1.511, 4.363, 8.652], [-7.556, 4.363, 8.652], [-6.045, 6.98, 8.652], [4.534, 4.363, 8.652], [-6.045, 5.235, 6.996], [-4.534, 7.853, 6.996], [-4.534, 2.618, 6.996], [-3.022, 5.235, 6.996], [-1.511, 7.853, 6.996], [-1.511, 2.618, 6.996], [0.0, 5.235, 6.996], [0.0, 0.0, 6.996], [1.511, 2.618, 6.996], [3.022, 5.235, 6.996], [-6.045, 3.49, 5.5], [-4.534, 6.108, 5.5], [1.511, 6.108, 5.5], [-3.022, 3.49, 5.5], [-1.511, 6.108, 5.5], [-1.511, 0.872, 5.5], [0.0, 3.49, 5.5], [-3.022, 8.725, 5.5], [-7.556, 6.108, 5.5], [3.022, 3.49, 5.5], [-4.534, 4.363, 5.5], [-3.022, 6.98, 5.5], [-3.022, 1.745, 5.5], [-1.511, 4.363, 5.5], [0.0, 6.98, 5.5], [0.0, 1.745, 5.5], [1.511, 4.363, 5.5], [-7.556, 4.363, 5.5], [-6.045, 6.98, 5.5], [4.534, 4.363, 5.5], [-1.608, 14.488, 15.939], [-6.249, 12.009, 15.939], [-12.032, 12.463, 15.933], [-7.24, 14.912, 15.887], [-1.653, 10.004, 15.937], [-4.644, 9.594, 15.778], [-3.315, 12.288, 15.783], [-9.085, 12.881, 15.723], [-10.463, 10.097, 15.801], [-8.96, 17.388, 15.741], [-5.07, 7.877, 18.259], [-4.325, 10.989, 18.265], [-9.35, 11.917, 18.243], [-3.869, 14.057, 18.241], [-8.833, 15.208, 18.366], [-7.022, 10.06, 18.381], [-6.772, 13.202, 18.321], [-11.462, 14.019, 18.288], [-6.012, 16.133, 18.274], [-1.679, 12.105, 18.145], [-1.42, 13.611, 20.624], [-6.86, 11.517, 20.624], [-11.697, 12.564, 20.624], [-6.256, 14.658, 20.624], [-2.024, 10.47, 20.624], [-4.745, 9.423, 20.624], [-4.14, 12.564, 20.624], [-8.976, 13.611, 20.624], [-9.581, 10.47, 20.624], [-8.372, 16.752, 20.624], [-5.047, 7.853, 22.948], [-4.442, 10.994, 22.948], [-9.278, 12.041, 22.948], [-3.838, 14.135, 22.948], [-8.674, 15.182, 22.948], [-7.163, 9.947, 22.948], [-6.558, 13.088, 22.948], [-11.394, 14.135, 22.948], [-5.954, 16.229, 22.948], [-1.722, 12.041, 22.948]]}, "work_of_adhesion_is_capped": "The calculated work to part is larger than the metal's own work of cohesion, so the work of adhesion is the latter. The work to part is the interface's, and a margin of under about 0.1 J/m² doesn't settle which would break first.", "notes_on_the_results": {"warnings": ["The first layer's atoms have moved sideways against one another by 0.8 Å in rms, so that layer has turned or rearranged under the rest of the film, and the results are for that structure. In PET-MAD this placing takes 2.95 J/m² to part, against a median of 2.95 for all 16."]}, "run_times": ["search of a film's placings with PET-MAD (130 atoms): 117 s on 16 vCPUs (AMD EPYC).", "r²SCAN+rVV10 relaxation of a slab, 5 runs (40 to 130 atoms): 63 to 902 s each on 16 vCPUs (Intel Xeon)."]}